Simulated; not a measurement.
{"formula": "RbAcGeO4", "space_group": "P2_1/m", "property": "spin–orbit splittings at the band edges", "method": {"name": "r²SCAN with spin–orbit coupling", "program": "dft", "known_error": "In our tests on 11 semiconductors with no atom heavier than tellurium, r²SCAN's split-off energies were typically 5% under the measured ones (in Carrier and Wei, arXiv:cond-mat/0403409), while its gaps are usually too narrow, and its spin splittings have had only one test against measurement (Sakano et al., arXiv:1205.3005)."}, "notes": ["The bands, and so the gap, were made self-consistent with spin–orbit coupling, with no atom moved.", "The crystal has an inversion, which with time reversal keeps every level twofold, so no band's spins are split.", "The remaining notes are on the crystal's structure and ground state.", "The gap in r²SCAN is typically 20 to 30% too narrow, by our tests."], "values": {"r²SCAN_gap_without_the_coupling_eV": 4.23, "r²SCAN_gap_with_the_coupling_eV": 4.22, "valence_top_at": "Γ", "conduction_bottom_at": "Γ", "valence_spin_splitting_meV": 0, "valence_spin_splitting_coefficient_α_eV_Å": 0, "conduction_spin_splitting_meV": 0, "conduction_spin_splitting_coefficient_α_eV_Å": 0}, "structure": {"cell": {"a": 6.201, "b": 5.841, "c": 7.752, "beta": 104.26}, "sites": [["Rb", "2e", 0.1997, 0.25, 0.4252], ["Ac", "2e", 0.2681, 0.25, 0.941], ["Ge", "2e", 0.7388, 0.25, 0.8245], ["O", "2e", 0.9081, 0.25, 0.0465], ["O", "2e", 0.9213, 0.25, 0.6852], ["O", "4f", 0.4439, 0.515, 0.1919]], "relaxed_in": "r²SCAN", "starting_structure": "a calculated one from the Alexandria database"}, "ground_state": {"method": "r²SCAN", "program": "dft", "energy_above_hull_meV_per_atom": 49, "magnetic_order": "none"}, "notes_on_the_results": {"notes": ["Without the coupling, neither edge is a threefold level that lies clear of the other bands, so no split-off energy is given."]}, "run_times": {"this_property": ["r²SCAN+SOC single point with band energies (14 atoms, 36 k-points, with a search for the band edges over many further k-points): 5.4 min on 16 vCPUs (Intel Xeon)."]}}